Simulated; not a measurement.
{"film": "amorphous ZrSiO₄", "guest": "Co", "charge": "+2", "method": "Plane-wave PAW DFT in our DFT code, at Γ, in fixed periodic cells with one added atom of the guest. Many starts were proposed by a learned potential, and r²SCAN found every structure here, with a cutoff of 330 eV, coarse grids and a held total spin. Energies are single points at those structures, with a free spin and the program's search for lower electronic states, in r²SCAN, r²SCAN+rVV10 and PBEsol at 570 eV, and in HSE06 and DD-PBE0 at 510 eV. (The cutoffs are smooth, and the program's warnings quote their upper ends, 10% higher.) Another method may prefer another site, spin or path than r²SCAN's. DD-PBE0 is PBE0 with 1/ε∞ of exact exchange, here 0.3. A full shell with a wide gap was tested for a magnetic state only in r²SCAN. There is no spin–orbit coupling, and no thermal or zero-point term. A cell's highest filled and lowest empty Kohn–Sham levels are given where they lie at the guest, shifted for its images, which can put them outside the gap.", "cells": "The film is modelled by 6 periodic cells, with no surface, which were chosen from 8 for a low energy, a wide gap and few dangling bonds. First the learned potential PET-MAD-S 1.6 quenched them from the melt at a median rate of about 70 K/ps, with springs to keep hot anions from pairing. r²SCAN, in an earlier build of our DFT code, then aged each by keeping whichever of over 100 local disturbances lowered it, and r²SCAN+rVV10 relaxed it to zero stress. This record uses 2 of them.", "check_against_measurements": "This film and charge haven't been checked. In the method's main check, which it missed, singly charged ions' barriers in SiO₂ and As₂Se₃ were about a quarter too low. Six looser comparisons were from 56% too low to 31% too high, and four disputed or doubtful measurements were missed by factors of 2 to 9.", "known_errors": "Cells' barriers scatter by a median 21% of their mean. A missed chain leaves a barrier too high, and a missed site too low. Searched twice as hard from another seed, 11 barriers under 2.8 eV moved by a mean of 7% (37% at worst). Higher ones are usually too high: 11 moved by a mean of 12% (39% at worst), mostly downwards. The RPA, at r²SCAN's structures, differed from 113 full shells' barriers by a mean of 4%, and VASP's r²SCAN from 14 barriers by 1%. In cells four times as large, 9 barriers at charge +1 moved by a mean of 1.4%, and 3 other saddles weren't found again. Real films have rarer and deeper traps, and other defects, than a few small cells do.", "film_alone": {"atoms_in_a_cell": {"O": 72, "Si": 18, "Zr": 18}, "density_g_per_cm3": 3.84, "r²SCAN_permittivity_at_Γ_as_a_median_of_three_cells": {"static": 10.43, "optical": 3.29}, "gap_at_Γ_eV": {"r²SCAN": 4.34, "r²SCAN+rVV10": 4.32, "PBEsol": 3.81, "HSE06": 5.51, "DD-PBE0": 6.78}}, "definitions": "A cell's barrier is the highest top on the lowest chain of hops found that takes the guest from its lowest site to a site at least 10 Å away, and counts from the lowest site. The search, in r²SCAN, pulled the guest from the low sites in many directions, ran elastic bands between some of them, converged the saddles that mattered, and relaxed to both sides of each. The other methods were run only at the first site and r²SCAN's one or two highest tops, so they can miss their own highest. It's that atom's own barrier, with no field and no other defect. The charge is the whole cell's, and the barrier has no correction for its images. The film's strain energy is that of its atoms as they stand, with the guest taken away, over the untouched film. Its lasting change compares the last site with the first, each emptied and relaxed. Two of the film's atoms count as bonded up to 0.33 Å over their covalent radii's sum, unless both are Si, Ge, B or P and they share two or more N, O or C neighbours. A bond is listed as broken or made only if their distance also changes by over 0.5 Å, and a metal's contacts with metals, Si or Ge aren't listed.", "this_charge's_mean_energy_over_the_stablest_at_mid-gap_eV": {"r²SCAN": 0.0, "HSE06": 0.0}, "mean_barrier_eV": {"r²SCAN": 1.79, "r²SCAN+rVV10": 1.78, "PBEsol": 1.62, "HSE06": 1.82, "DD-PBE0": 1.85}, "methods_spread_percent_of_r²SCAN's": 13, "methods_agree_on_the_cells'_order": false, "rates": {"about": "log₁₀ of the rate a second of such a move, from each method's mean barrier, with an assumed prefactor of 10¹³ a second, no field, and the film and the charge unchanged. An error of 0.2 eV is 1.5 powers of ten at 400 °C.", "100 °C": {"r²SCAN": -11.2, "r²SCAN+rVV10": -11.0, "PBEsol": -8.9, "HSE06": -11.6, "DD-PBE0": -12.0, "r²SCAN's_slowest_and_fastest_cells": [-11.6, -10.8]}, "400 °C": {"r²SCAN": -0.4, "r²SCAN+rVV10": -0.3, "PBEsol": 0.9, "HSE06": -0.6, "DD-PBE0": -0.9, "r²SCAN's_slowest_and_fastest_cells": [-0.6, -0.2]}}, "by_cell": {"cell 1": {"search": "281 pulls and 12 bands met 109 sites and 26 converged saddles, in 9,512 force calls, of which the last 3,795 gained little or nothing.", "barrier_eV": {"r²SCAN": 1.82, "r²SCAN+rVV10": 1.83, "PBEsol": 1.68, "HSE06": 1.79, "DD-PBE0": 1.79}, "r²SCAN": {"lowest_site": {"film's_bonds_changed": {"broken": {"Zr–O": 1}, "made": {"Zr–O": 3}}, "neighbours_Å": "O 1.94, O 2.00, O 2.09, O 2.10, O 2.21", "guest's_Bader_charge_e": 1.36, "cell's_moment_μB": 3.0, "guest's_Hirshfeld_moment_μB": 2.63, "highest_filled_level": {"over_the_film's_valence_edge_eV": 0.82, "share_on_the_guest": 0.84}, "lowest_empty_level": {"over_the_film's_valence_edge_eV": 2.89, "share_on_the_guest": 0.84}, "film's_strain_energy_eV": 2.18, "atoms_within_3.6_Å_of_the_guest_xyz": "O 0.55 1.33 1.30; O -0.17 -1.86 0.71; O 1.67 0.78 -0.99; O -0.39 -0.29 -2.05; O -2.06 0.12 0.81; Si 1.10 0.28 -2.43; Si 0.61 -3.02 -0.13; O 1.96 -2.35 -0.68; Zr 2.44 1.88 0.78; Zr -1.26 1.91 2.25; Zr -1.77 -1.74 2.13; Si -3.42 -0.12 -0.14; O -3.00 -1.22 -1.29; Zr -1.60 -1.95 -2.46; O -1.41 3.23 0.51; O -1.22 -0.02 3.37"}, "highest_top": {"distance_from_the_lowest_site_Å": 10.5, "film's_bonds_changed_since_then": {"broken": {"Zr–O": 3}}, "neighbours_Å": "O 1.98, O 2.00, O 2.09, O 2.16, O 2.23, O 2.43, Si 2.47", "guest's_Bader_charge_e": 1.34, "cell's_moment_μB": 3.0, "guest's_Hirshfeld_moment_μB": 2.6, "highest_filled_level": {"over_the_film's_valence_edge_eV": 0.26, "share_on_the_guest": 0.76}, "lowest_empty_level": {"over_the_film's_valence_edge_eV": 2.55, "share_on_the_guest": 0.85}, "film's_strain_energy_eV": 2.52, "atoms_within_3.6_Å_of_the_guest_xyz": "O -1.12 0.22 -1.61; O 0.63 1.39 1.29; O -1.75 0.83 0.78; O 0.89 -1.73 -0.93; O 0.63 -1.36 1.65; O 1.41 1.31 -1.49; Si 1.76 -1.67 0.48; Si -2.47 0.52 -0.73; Si -0.92 1.92 1.70; O 2.72 -0.41 0.32; Zr 0.67 -0.39 -2.72; O -1.60 -2.32 0.93; Si -0.70 -2.17 2.26; Si 1.94 2.04 2.08"}, "hops": [{"top_eV": 1.53, "neighbours_at_the_top_Å": "O 1.97, O 2.01, O 2.03, O 2.16, O 2.40", "next_site_eV": 0.9, "neighbours_there_Å": "O 1.91, O 1.95, O 2.01, O 2.17", "guest_moves_Å": 5.8, "film's_largest_move_Å": 0.7, "lesser_sites_passed": 6}, {"top_eV": 1.18, "top_is": "a site with next to no barrier beside it", "neighbours_at_the_top_Å": "O 1.93, O 1.95, O 1.95, O 2.21, O 2.51", "next_site_eV": 0.83, "neighbours_there_Å": "O 1.90, O 1.94, O 1.99, O 2.24", "guest_moves_Å": 0.1, "film's_largest_move_Å": 0.8, "lesser_sites_passed": 1}, {"top_eV": 1.23, "neighbours_at_the_top_Å": "O 2.06, O 2.07, O 2.10, O 2.50", "next_site_eV": 0.99, "neighbours_there_Å": "O 2.07, O 2.12, O 2.15, O 2.15, O 2.17", "guest_moves_Å": 2.8, "film's_largest_move_Å": 0.8, "lesser_sites_passed": 3}, {"top_eV": 1.35, "neighbours_at_the_top_Å": "O 1.92, O 1.98, O 2.00, O 2.25", "next_site_eV": 0.43, "neighbours_there_Å": "O 1.99, O 2.00, O 2.04, O 2.08, O 2.29", "guest_moves_Å": 2.1, "film's_largest_move_Å": 0.7, "lesser_sites_passed": 1}, {"top_eV": 1.82, "neighbours_at_the_top_Å": "O 1.98, O 2.00, O 2.09, O 2.16, O 2.23, O 2.43, Si 2.47", "next_site_eV": 1.46, "neighbours_there_Å": "O 1.93, O 1.99, O 2.12, O 2.13, O 2.21, O 2.36", "guest_moves_Å": 3.5, "film's_largest_move_Å": 0.6, "lesser_sites_passed": 1}], "film's_bonds_changed_at_the_end": {"broken": {"Zr–O": 2}}, "lasting_change_in_the_film_eV": 0.0}}, "cell 2": {"search": "404 pulls and 10 bands met 103 sites and 36 converged saddles, in 10,376 force calls, of which the last 3,752 gained little or nothing.", "barrier_eV": {"r²SCAN": 1.76, "r²SCAN+rVV10": 1.73, "PBEsol": 1.56, "HSE06": 1.86, "DD-PBE0": 1.91}, "r²SCAN": {"lowest_site": {"film's_bonds_changed": "none", "neighbours_Å": "O 1.82, O 1.95, O 2.01, O 2.25", "guest's_Bader_charge_e": 1.35, "cell's_moment_μB": 3.0, "guest's_Hirshfeld_moment_μB": 2.64, "highest_filled_level": {"over_the_film's_valence_edge_eV": 0.34, "share_on_the_guest": 0.8}, "lowest_empty_level": {"over_the_film's_valence_edge_eV": 2.27, "share_on_the_guest": 0.83}, "film's_strain_energy_eV": 2.11, "atoms_within_3.6_Å_of_the_guest_xyz": "O -0.77 0.37 1.60; O 0.84 -0.27 -1.74; O 0.57 1.89 -0.36; O 2.07 0.05 0.88; Si -0.44 -0.45 -2.70; O -1.49 -1.41 -1.92; Zr 2.43 0.99 -1.06; Zr 0.73 0.64 2.97; Si 0.56 3.11 0.68; O -1.13 0.89 -3.23"}, "highest_top": {"distance_from_the_lowest_site_Å": 4.6, "film's_bonds_changed_since_then": {"broken": {"Zr–O": 2}, "made": {"Zr–O": 2}}, "neighbours_Å": "O 1.88, O 2.00, O 2.15, O 2.21, O 2.36", "guest's_Bader_charge_e": 1.34, "cell's_moment_μB": 3.0, "guest's_Hirshfeld_moment_μB": 2.63, "highest_filled_level": {"over_the_film's_valence_edge_eV": -0.06, "share_on_the_guest": 0.79}, "lowest_empty_level": {"over_the_film's_valence_edge_eV": 1.92, "share_on_the_guest": 0.88}, "film's_strain_energy_eV": 2.81, "atoms_within_3.6_Å_of_the_guest_xyz": "O -1.64 -0.82 -0.40; O 1.25 0.39 1.51; O 1.64 0.36 -1.35; O -1.23 1.71 -0.65; O 0.59 -2.00 1.09; Si 0.97 -1.00 2.34; Zr 0.15 1.52 -2.55; Zr -1.47 -2.61 0.42; Zr 2.62 1.46 0.35; O 1.13 2.87 0.07; O 0.33 -2.78 -1.31; O -0.50 -0.82 3.06; O -1.37 0.53 -2.98; Zr -2.89 0.37 -1.69; Si -1.66 2.97 0.35; O -0.92 2.88 1.81"}, "hops": [{"top_eV": 1.43, "top_is": "a site with next to no barrier beside it", "neighbours_at_the_top_Å": "O 1.86, O 1.96, O 2.14", "next_site_eV": 0.66, "neighbours_there_Å": "O 1.90, O 1.94, O 2.04, O 2.11", "guest_moves_Å": 3.0, "film's_largest_move_Å": 0.9, "lesser_sites_passed": 2}, {"top_eV": 1.76, "neighbours_at_the_top_Å": "O 1.88, O 2.00, O 2.15, O 2.21, O 2.36", "next_site_eV": 0.63, "neighbours_there_Å": "O 1.96, O 2.02, O 2.05, O 2.11, O 2.13", "guest_moves_Å": 4.1, "film's_largest_move_Å": 0.6, "lesser_sites_passed": 2}, {"top_eV": 1.61, "neighbours_at_the_top_Å": "O 1.89, O 1.89, O 1.93, O 2.29", "next_site_eV": 0.93, "neighbours_there_Å": "O 1.95, O 1.95, O 1.96, O 1.99", "guest_moves_Å": 2.3, "film's_largest_move_Å": 1.1}, {"top_eV": 1.19, "neighbours_at_the_top_Å": "O 1.95, O 1.96, O 1.99, O 2.02", "next_site_eV": 1.01, "neighbours_there_Å": "O 1.95, O 1.99, O 2.00, O 2.00", "guest_moves_Å": 0.2, "film's_largest_move_Å": 0.9, "lesser_sites_passed": 1}, {"top_eV": 1.45, "neighbours_at_the_top_Å": "O 1.93, O 1.99, O 2.08, O 2.19, O 2.50", "next_site_eV": 1.27, "neighbours_there_Å": "O 1.92, O 1.93, O 1.99, O 2.00", "guest_moves_Å": 1.3, "film's_largest_move_Å": 0.9}, {"top_eV": 1.56, "neighbours_at_the_top_Å": "O 1.92, O 1.92, O 2.05, O 2.06", "next_site_eV": 0.69, "neighbours_there_Å": "O 1.92, O 1.94, O 1.95, O 1.96", "guest_moves_Å": 3.2, "film's_largest_move_Å": 0.8, "lesser_sites_passed": 2}], "film's_bonds_changed_at_the_end": {"broken": {"Zr–O": 1}}, "lasting_change_in_the_film_eV": 0.0}}}, "run_times": ["further relaxations at one charge, in r²SCAN at the searches' cutoff, in our DFT code, 2 runs (109 atoms): 179 to 219 s each on one H100.", "a stretch of the search for hops, in r²SCAN at the searches' cutoff, in our DFT code, 3 runs (109 atoms): 1,615 to 3,774 s each on one H100.", "bands that could complete a lower chain, in r²SCAN at the searches' cutoff, in our DFT code, 2 runs (109 atoms): 40 to 141 s each on one H100.", "single points in r²SCAN, with the search for lower states, in our DFT code, 7 runs (108 to 109 atoms): 112 to 1,262 s each on 8 vCPUs (AMD EPYC 9755).", "single points in r²SCAN, then r²SCAN+rVV10, then PBEsol, with the search for lower states, in our DFT code, 5 runs (109 atoms): 324 to 618 s each on 8 vCPUs (AMD EPYC 9755).", "single points in HSE06, then DD-PBE0, with the search for lower states, in our DFT code, 5 runs (109 atoms): 47 to 63 s each on one H100.", "relaxations of the film with the guest taken out, in r²SCAN at the searches' cutoff, in our DFT code, 2 runs (108 atoms): 159 to 260 s each on 4 vCPUs (AMD EPYC 9755)."]}